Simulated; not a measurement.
{"formula": "BaCu2Zn", "space_group": "R-3m", "property": "plasma frequency and Fermi velocity", "method": {"name": "r²SCAN", "program": "The DFT code and BoltzTraP2 26.3.1", "known_error": "In our tests on 28 metals, its plasma frequencies missed the measured ones by 13% in the median and were mostly too high, most of all in the magnets Fe and FeSn, at 1.7 and 2.6 times the measured."}, "notes": ["BoltzTraP2 interpolated the bands from 264 irreducible k-points. The sums over the Fermi surface are at 300 K, without spin–orbit coupling. The plasma frequency is Drude's, unscreened. All electrons are taken to have one mean free path λ, which isn't calculated. Correlations that make electrons heavier are left out."], "structure": {"cell": {"a": 4.306, "c": 16.663}, "sites": [["Ba", "3a", 0, 0, 0], ["Cu", "6c", 0, 0, 0.1859], ["Zn", "3b", 0, 0, 0.5]], "relaxed_in": "r²SCAN", "starting_structure": "a calculated one from the Alexandria database"}, "values": {"plasma_frequency_eV": 5.15, "rms_fermi_velocity_1e5_m_per_s": 6.08, "resistivity_times_mean_free_path_1e-16_ohm_m2": 13.0, "lowest_plasma_frequency_eV": 3.19, "highest_plasma_frequency_eV": 5.89, "resistivity_times_mean_free_path_along_best_axis_1e-16_ohm_m2": 10.7, "resistivity_times_mean_free_path_along_worst_axis_1e-16_ohm_m2": 23.4}, "ground_state": {"method": "r²SCAN", "program": "dft", "energy_above_hull_meV_per_atom": 0, "magnetic_order": "none"}, "notes_on_the_results": {"notes": ["The plasma frequency is 5.89 eV in the ab plane and 3.19 along c, with a root mean square of 5.15. On their own k-mesh, these sums have 0.61 states per eV and atom at the Fermi level.", "The resistivity times λ is 10.7 × 10⁻¹⁶ Ω m² in the ab plane and 23.4 along c, with a harmonic mean of 13.0."]}, "run_times": {"this_property": ["r²SCAN single point with band energies, 3 runs (4 atoms, 675 k-points): from 14 s (bands at 111 k-points) to 19 s (bands at 264 k-points) on 4 vCPUs (AMD EPYC), summing to 47 s.", "BoltzTraP2, band interpolation and Boltzmann transport, 2 runs (4 atoms, 3 bands): 9 s (111 irreducible k-points) and 9 s (264 irreducible k-points) on 4 vCPUs (Intel Xeon).", "Together these used 4.3 vCPU-minutes."]}}